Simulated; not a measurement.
{"series": "the reactions of one bond (at As97–As100, one of the stack's own As–As bonds) in a stack of Al₂O₃ on As-terminated GaAs(001), by the reagent", "what_changes": "the reagent", "about": "These values are gathered from the members' own records, and the series may have further members that aren't given here. A pair of members is compared in the methods that have both. The methods disagree on it if two put it in opposite orders, each by more than any stated margin, and it's otherwise too close to tell if one is within that margin. Signs are counted likewise. A percentage is null where the mean size is within the margin. Agreement between methods doesn't show that they're right.", "quantities": [{"quantity": "the barrier from the start, in eV", "methods_and_checks": ["Plane-wave PAW DFT, with waves that fade out about a cutoff of 510 eV and end at 561, the one k-point (¼, ¼, ¼) and 0.01 eV of Gaussian smearing. A learned potential proposed each route, and r²SCAN and HSE06 each relaxed its ends and its elastic band, unless a member's note says otherwise. The other hybrids are single points on HSE06's path, and the other functionals on r²SCAN's. Each member has its own lowest route, so the partner atoms can differ, as well as what the series changes. A route has a start and an end. Each is this route's own local minimum, with the reactants or the products side by side, and their lowest form can lie well under it. Against 10 measured activation energies of H₂'s reaction with dangling bonds and of the H's loss, with zero-point terms, HSE06 was 0.35 eV off on average (16% of their size). That missed our marks, but beat predicting no change between like cases. The others' mean misses were: HISS 0.36 eV (17%), r²SCAN 0.39 eV (18%). At the Si and Ge of a channel, its barriers counted from H₂ in the gas were on average 0.33 eV too low (21%), and its energies to free an H atom 0.48 eV too high (18%). Some of the measured barriers count from H₂ dissolved in the oxide, which could move that first error by 0.1 eV (6%) either way. Those are all in Si, SiGe, SiC or SiO₂, and no other material's, passivant's or step's energy was checked. On Al₂O₃ on As-terminated GaAs(001): Its faces' As was allowed to bond to the film's metal but not to O, which sets a large dipole. Eight As atoms there are threefold. In HSE06 the film's bands, and probably its defects' levels with them, lie 1.0 eV lower against the channel than on a cation-terminated (001) face, and the barrier for electrons is 0.4 eV in place of 1.4. Measured barriers are nearer the latter."], "members": [{"member": "H₂", "note": "The step is As–As + H₂ → As–H + H–As.", "HSE06": 1.5, "HISS": 1.58, "r²SCAN": 1.39, "r²SCAN+rVV10": 1.38, "RPBE": 1.33}, {"member": "H₂O", "note": "The step is As–As + H₂O → As–OH + H–As. In HSE06 and r²SCAN the program warned that an end may lie above its minimum, which would make the barrier from it too low. In r²SCAN the path passes a well of at least 0.26 eV, so it is more than one step, and only one of its tops was climbed.", "HSE06": 1.91, "HISS": 2.04, "r²SCAN": 1.64, "r²SCAN+rVV10": 1.63, "RPBE": 1.44}, {"member": "NH₃", "note": "The step is As–As + NH₃ → As–NH₂ + H–As. In r²SCAN another route's end, with the products placed otherwise, lies 0.14 eV under this one's, so the barrier from there is that much higher.", "HSE06": 2.15, "HISS": 2.32, "r²SCAN": 1.96, "r²SCAN+rVV10": 1.94, "RPBE": 1.73}], "agreement": {"margin": 0.05, "all methods": {"on_each_member's_sign": {"agree": 3, "disagree": 0}, "on_each_pair's_order": {"agree": 3, "disagree": 0}}, "HISS against HSE06": {"on_each_member's_sign": {"agree": 3, "disagree": 0}, "on_each_pair's_order": {"agree": 3, "disagree": 0}, "mean_difference": 0.127, "mean_absolute_difference_as_percent_of_the_mean_size": 6.8, "mean_absolute_difference_in_changes_between_members_as_percent_of_their_mean_size": 13.8}, "r²SCAN against HSE06": {"on_each_member's_sign": {"agree": 3, "disagree": 0}, "on_each_pair's_order": {"agree": 3, "disagree": 0}, "mean_difference": -0.19, "mean_absolute_difference_as_percent_of_the_mean_size": 10.3, "mean_absolute_difference_in_changes_between_members_as_percent_of_their_mean_size": 24.6}, "r²SCAN+rVV10 against HSE06": {"on_each_member's_sign": {"agree": 3, "disagree": 0}, "on_each_pair's_order": {"agree": 3, "disagree": 0}, "mean_difference": -0.203, "mean_absolute_difference_as_percent_of_the_mean_size": 11.0, "mean_absolute_difference_in_changes_between_members_as_percent_of_their_mean_size": 24.6}, "RPBE against HSE06": {"on_each_member's_sign": {"agree": 3, "disagree": 0}, "on_each_pair's_order": {"agree": 3, "disagree": 0}, "mean_difference": -0.353, "mean_absolute_difference_as_percent_of_the_mean_size": 19.1, "mean_absolute_difference_in_changes_between_members_as_percent_of_their_mean_size": 46.2}}}, {"quantity": "the reverse barrier, in eV", "methods_and_checks": ["Plane-wave PAW DFT, with waves that fade out about a cutoff of 510 eV and end at 561, the one k-point (¼, ¼, ¼) and 0.01 eV of Gaussian smearing. A learned potential proposed each route, and r²SCAN and HSE06 each relaxed its ends and its elastic band, unless a member's note says otherwise. The other hybrids are single points on HSE06's path, and the other functionals on r²SCAN's. Each member has its own lowest route, so the partner atoms can differ, as well as what the series changes. A route has a start and an end. Each is this route's own local minimum, with the reactants or the products side by side, and their lowest form can lie well under it. Against 10 measured activation energies of H₂'s reaction with dangling bonds and of the H's loss, with zero-point terms, HSE06 was 0.35 eV off on average (16% of their size). That missed our marks, but beat predicting no change between like cases. The others' mean misses were: HISS 0.36 eV (17%), r²SCAN 0.39 eV (18%). At the Si and Ge of a channel, its barriers counted from H₂ in the gas were on average 0.33 eV too low (21%), and its energies to free an H atom 0.48 eV too high (18%). Some of the measured barriers count from H₂ dissolved in the oxide, which could move that first error by 0.1 eV (6%) either way. Those are all in Si, SiGe, SiC or SiO₂, and no other material's, passivant's or step's energy was checked. On Al₂O₃ on As-terminated GaAs(001): Its faces' As was allowed to bond to the film's metal but not to O, which sets a large dipole. Eight As atoms there are threefold. In HSE06 the film's bands, and probably its defects' levels with them, lie 1.0 eV lower against the channel than on a cation-terminated (001) face, and the barrier for electrons is 0.4 eV in place of 1.4. Measured barriers are nearer the latter."], "members": [{"member": "H₂", "note": "The step is As–As + H₂ → As–H + H–As.", "HSE06": 1.01, "HISS": 1.14, "r²SCAN": 0.94, "r²SCAN+rVV10": 0.91, "RPBE": 0.79}, {"member": "H₂O", "note": "The step is As–As + H₂O → As–OH + H–As. In HSE06 and r²SCAN the program warned that an end may lie above its minimum, which would make the barrier from it too low. In r²SCAN the path passes a well of at least 0.26 eV, so it is more than one step, and only one of its tops was climbed.", "HSE06": 0.58, "HISS": 0.69, "r²SCAN": 0.38, "r²SCAN+rVV10": 0.37, "RPBE": 0.29}, {"member": "NH₃", "note": "The step is As–As + NH₃ → As–NH₂ + H–As. In r²SCAN another route's end, with the products placed otherwise, lies 0.14 eV under this one's, so the barrier from there is that much higher.", "HSE06": 0.11, "HISS": 0.11, "r²SCAN": 0.05, "r²SCAN+rVV10": 0.05, "RPBE": 0.04}], "agreement": {"margin": 0.05, "all methods": {"on_each_member's_sign": {"agree": 2, "disagree": 0, "too_close_to_tell": 1}, "on_each_pair's_order": {"agree": 3, "disagree": 0}}, "HISS against HSE06": {"on_each_member's_sign": {"agree": 3, "disagree": 0}, "on_each_pair's_order": {"agree": 3, "disagree": 0}, "mean_difference": 0.08, "mean_absolute_difference_as_percent_of_the_mean_size": 14.1, "mean_absolute_difference_in_changes_between_members_as_percent_of_their_mean_size": 14.4}, "r²SCAN against HSE06": {"on_each_member's_sign": {"agree": 2, "disagree": 0, "too_close_to_tell": 1}, "on_each_pair's_order": {"agree": 3, "disagree": 0}, "mean_difference": -0.11, "mean_absolute_difference_as_percent_of_the_mean_size": 19.4, "mean_absolute_difference_in_changes_between_members_as_percent_of_their_mean_size": 15.6}, "r²SCAN+rVV10 against HSE06": {"on_each_member's_sign": {"agree": 2, "disagree": 0, "too_close_to_tell": 1}, "on_each_pair's_order": {"agree": 3, "disagree": 0}, "mean_difference": -0.123, "mean_absolute_difference_as_percent_of_the_mean_size": 21.8, "mean_absolute_difference_in_changes_between_members_as_percent_of_their_mean_size": 16.7}, "RPBE against HSE06": {"on_each_member's_sign": {"agree": 2, "disagree": 0, "too_close_to_tell": 1}, "on_each_pair's_order": {"agree": 3, "disagree": 0}, "mean_difference": -0.193, "mean_absolute_difference_as_percent_of_the_mean_size": 34.1, "mean_absolute_difference_in_changes_between_members_as_percent_of_their_mean_size": 24.4}}}, {"quantity": "the reaction energy, in eV", "methods_and_checks": ["Plane-wave PAW DFT, with waves that fade out about a cutoff of 510 eV and end at 561, the one k-point (¼, ¼, ¼) and 0.01 eV of Gaussian smearing. A learned potential proposed each route, and r²SCAN and HSE06 each relaxed its ends and its elastic band, unless a member's note says otherwise. The other hybrids are single points on HSE06's path, and the other functionals on r²SCAN's. Each member has its own lowest route, so the partner atoms can differ, as well as what the series changes. A route has a start and an end. Each is this route's own local minimum, with the reactants or the products side by side, and their lowest form can lie well under it. Against 10 measured activation energies of H₂'s reaction with dangling bonds and of the H's loss, with zero-point terms, HSE06 was 0.35 eV off on average (16% of their size). That missed our marks, but beat predicting no change between like cases. The others' mean misses were: HISS 0.36 eV (17%), r²SCAN 0.39 eV (18%). At the Si and Ge of a channel, its barriers counted from H₂ in the gas were on average 0.33 eV too low (21%), and its energies to free an H atom 0.48 eV too high (18%). Some of the measured barriers count from H₂ dissolved in the oxide, which could move that first error by 0.1 eV (6%) either way. Those are all in Si, SiGe, SiC or SiO₂, and no other material's, passivant's or step's energy was checked. On Al₂O₃ on As-terminated GaAs(001): Its faces' As was allowed to bond to the film's metal but not to O, which sets a large dipole. Eight As atoms there are threefold. In HSE06 the film's bands, and probably its defects' levels with them, lie 1.0 eV lower against the channel than on a cation-terminated (001) face, and the barrier for electrons is 0.4 eV in place of 1.4. Measured barriers are nearer the latter."], "members": [{"member": "H₂", "note": "The step is As–As + H₂ → As–H + H–As.", "HSE06": 0.48, "HISS": 0.45, "r²SCAN": 0.45, "r²SCAN+rVV10": 0.47, "RPBE": 0.54}, {"member": "H₂O", "note": "The step is As–As + H₂O → As–OH + H–As. In HSE06 and r²SCAN the program warned that an end may lie above its minimum, which would make the barrier from it too low. In r²SCAN the path passes a well of at least 0.26 eV, so it is more than one step, and only one of its tops was climbed.", "HSE06": 1.33, "HISS": 1.35, "r²SCAN": 1.26, "r²SCAN+rVV10": 1.26, "RPBE": 1.16}, {"member": "NH₃", "note": "The step is As–As + NH₃ → As–NH₂ + H–As. In r²SCAN another route's end, with the products placed otherwise, lies 0.14 eV under this one's, so the barrier from there is that much higher.", "HSE06": 2.04, "HISS": 2.22, "r²SCAN": 1.91, "r²SCAN+rVV10": 1.89, "RPBE": 1.7}], "agreement": {"margin": 0.05, "all methods": {"on_each_member's_sign": {"agree": 3, "disagree": 0}, "on_each_pair's_order": {"agree": 3, "disagree": 0}}, "HISS against HSE06": {"on_each_member's_sign": {"agree": 3, "disagree": 0}, "on_each_pair's_order": {"agree": 3, "disagree": 0}, "mean_difference": 0.0567, "mean_absolute_difference_as_percent_of_the_mean_size": 6.0, "mean_absolute_difference_in_changes_between_members_as_percent_of_their_mean_size": 13.5}, "r²SCAN against HSE06": {"on_each_member's_sign": {"agree": 3, "disagree": 0}, "on_each_pair's_order": {"agree": 3, "disagree": 0}, "mean_difference": -0.0767, "mean_absolute_difference_as_percent_of_the_mean_size": 6.0, "mean_absolute_difference_in_changes_between_members_as_percent_of_their_mean_size": 6.4}, "r²SCAN+rVV10 against HSE06": {"on_each_member's_sign": {"agree": 3, "disagree": 0}, "on_each_pair's_order": {"agree": 3, "disagree": 0}, "mean_difference": -0.0767, "mean_absolute_difference_as_percent_of_the_mean_size": 6.0, "mean_absolute_difference_in_changes_between_members_as_percent_of_their_mean_size": 9.0}, "RPBE against HSE06": {"on_each_member's_sign": {"agree": 3, "disagree": 0}, "on_each_pair's_order": {"agree": 3, "disagree": 0}, "mean_difference": -0.15, "mean_absolute_difference_as_percent_of_the_mean_size": 14.8, "mean_absolute_difference_in_changes_between_members_as_percent_of_their_mean_size": 25.6}}}, {"quantity": "the top's height over the separated reactants, with the site neutral, any molecule in the gas and any carrier at the band edge of GaAs, in eV", "methods_and_checks": ["Plane-wave PAW DFT, with waves that fade out about a cutoff of 510 eV and end at 561, the one k-point (¼, ¼, ¼) and 0.01 eV of Gaussian smearing. A learned potential proposed each route, and r²SCAN and HSE06 each relaxed its ends and its elastic band, unless a member's note says otherwise. The other hybrids are single points on HSE06's path, and the other functionals on r²SCAN's. Each member has its own lowest route, so the partner atoms can differ, as well as what the series changes. A route has a start and an end. Each is this route's own local minimum, with the reactants or the products side by side, and their lowest form can lie well under it. Against 10 measured activation energies of H₂'s reaction with dangling bonds and of the H's loss, with zero-point terms, HSE06 was 0.35 eV off on average (16% of their size). That missed our marks, but beat predicting no change between like cases. The others' mean misses were: HISS 0.36 eV (17%), r²SCAN 0.39 eV (18%). At the Si and Ge of a channel, its barriers counted from H₂ in the gas were on average 0.33 eV too low (21%), and its energies to free an H atom 0.48 eV too high (18%). Some of the measured barriers count from H₂ dissolved in the oxide, which could move that first error by 0.1 eV (6%) either way. Those are all in Si, SiGe, SiC or SiO₂, and no other material's, passivant's or step's energy was checked. On Al₂O₃ on As-terminated GaAs(001): Its faces' As was allowed to bond to the film's metal but not to O, which sets a large dipole. Eight As atoms there are threefold. In HSE06 the film's bands, and probably its defects' levels with them, lie 1.0 eV lower against the channel than on a cation-terminated (001) face, and the barrier for electrons is 0.4 eV in place of 1.4. Measured barriers are nearer the latter."], "members": [{"member": "H₂", "note": "The step is As–As + H₂ → As–H + H–As.", "HSE06": 1.63, "HISS": 1.67, "r²SCAN": 1.48, "r²SCAN+rVV10": 1.38, "RPBE": 1.78}, {"member": "H₂O", "note": "The step is As–As + H₂O → As–OH + H–As. In HSE06 and r²SCAN the program warned that an end may lie above its minimum, which would make the barrier from it too low. In r²SCAN the path passes a well of at least 0.26 eV, so it is more than one step, and only one of its tops was climbed.", "HSE06": 1.67, "HISS": 1.62, "r²SCAN": 1.19, "r²SCAN+rVV10": 0.97, "RPBE": 2.01}, {"member": "NH₃", "note": "The step is As–As + NH₃ → As–NH₂ + H–As. In r²SCAN another route's end, with the products placed otherwise, lies 0.14 eV under this one's, so the barrier from there is that much higher.", "HSE06": 1.6, "HISS": 1.63, "r²SCAN": 1.22, "r²SCAN+rVV10": 0.95, "RPBE": 1.99}], "agreement": {"margin": 0.05, "all methods": {"on_each_member's_sign": {"agree": 3, "disagree": 0}, "on_each_pair's_order": {"agree": 0, "disagree": 2, "too_close_to_tell": 1}}, "HISS against HSE06": {"on_each_member's_sign": {"agree": 3, "disagree": 0}, "on_each_pair's_order": {"agree": 0, "disagree": 0, "too_close_to_tell": 3}, "mean_difference": 0.00667, "mean_absolute_difference_as_percent_of_the_mean_size": 2.4, "mean_absolute_difference_in_changes_between_members_as_percent_of_their_mean_size": null}, "r²SCAN against HSE06": {"on_each_member's_sign": {"agree": 3, "disagree": 0}, "on_each_pair's_order": {"agree": 0, "disagree": 0, "too_close_to_tell": 3}, "mean_difference": -0.337, "mean_absolute_difference_as_percent_of_the_mean_size": 20.6, "mean_absolute_difference_in_changes_between_members_as_percent_of_their_mean_size": null}, "r²SCAN+rVV10 against HSE06": {"on_each_member's_sign": {"agree": 3, "disagree": 0}, "on_each_pair's_order": {"agree": 0, "disagree": 0, "too_close_to_tell": 3}, "mean_difference": -0.533, "mean_absolute_difference_as_percent_of_the_mean_size": 32.7, "mean_absolute_difference_in_changes_between_members_as_percent_of_their_mean_size": null}, "RPBE against HSE06": {"on_each_member's_sign": {"agree": 3, "disagree": 0}, "on_each_pair's_order": {"agree": 0, "disagree": 0, "too_close_to_tell": 3}, "mean_difference": 0.293, "mean_absolute_difference_as_percent_of_the_mean_size": 18.0, "mean_absolute_difference_in_changes_between_members_as_percent_of_their_mean_size": null}}}]}